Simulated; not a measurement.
{"molecule": "Al(EtCp)", "what": "The cross section and rate for the ionisation of (ethylcyclopentadienyl)aluminium by electrons, with its polarisability, in the gas", "formula": "C7H9Al", "ligands": {"EtCp": "ethylcyclopentadienyl"}, "about": "Each species is calculated as one molecule in vacuum, in its lowest form found. Molecules are chosen to fill series, and some have never been made.", "series": ["The ions of M(EtCp), in the gas", "The ions of AlX, in the gas", "The ions of Al(EtCp)Meₙ, in the gas"], "method": {"structure": "The lowest form found of the neutral, a singlet, from starts that the learned potential OrbMol-v2 proposed. It was relaxed in ωB97X-D3(BJ), in PySCF.", "cross_section": "The binary-encounter-Bethe (BEB) model of Kim and Rudd (Phys. Rev. A 50, 3954), a formula with no fitted constant, on the binding and kinetic energies of Hartree–Fock orbitals from PySCF 2.15.1. Those are in def2-TZVP. The level with the largest share (96%) of the orbital that ωB97X-D3(BJ)'s ion lacks is moved to ωB97M-V's vertical ionisation energy, as is any that lies above that, and the others keep Hartree–Fock's energies, which are often too deep. The rates depend strongly on those levels, so they're rougher than the peak. It's the total over all the ions that a collision gives, but leaves out excitation followed by autoionisation. Orbitals of like energies are listed together. Atoms beyond Ne have that basis uncontracted, and SBKJC core potentials, after Huo and Kim (Chem. Phys. Lett. 319, 576). Ionisation from those cores is left out.", "on_G₀W₀'s_levels": "The same sum, on ωB97X-D3(BJ)'s orbitals in that basis, with their binding energies from PySCF's G₀W₀ (density-fitted, by analytic continuation), and with no level moved. Each estimates a band of the photoelectron spectrum, without spin–orbit coupling, though beyond about 20 eV a real band often breaks up into satellites. Levels that DFT puts deeper than 40 eV only keep DFT's energies, and are marked so. A level's make-up is Löwdin's, in the free atoms' orbitals.", "dipole_and_polarisability": "ωB97M-V without its VV10 term, in PySCF, with all electrons in x2c-TZVPPall and diffuse functions. The polarisability is the electronic part alone, from the dipole in small static fields."}, "checks_against_measurements": ["On 13 measured peak cross sections of main-group molecules (etchants, CO2 and halides of Si, Ga, Ge and Sn), BEB on Hartree–Fock's levels is off by a mean of 1.54 Å² (20.6%), and it misses the limits that were set beforehand (20% in values, 50% in their differences, and 85% of those with the right sign). Its mean signed error is -9.8%, and its largest is 3.71 Å². Its differences between related molecules are 38% off, and 10 of the 11 that are clearly not zero have the right sign. On those 13, BEB on G₀W₀'s levels is off by 22.7%, and misses the limits too. On 7 more (alcohols, oxides of nitrogen and C2H2), which are too few to judge, the two are off by 12.5% and 20.6%, or 16.1% and 19.5% with a rough value for SiMe4.", "The rates, and the cross sections away from the peak, aren't checked.", "On 240 measured photoelectron bands up to 20 eV, of 50 small closed-shell molecules with no metal (matched in order), G₀W₀ is off by a mean of 0.24 eV (1.6%) and at most 1.0 eV, which passes the limit of 3% that was set beforehand. On 58 measured first bands of closed shells, many with heavy atoms, G₀W₀ is off by a mean of 0.15 eV (1.3%) and at most 0.5 eV, which passes the limit of 3% that was set beforehand. Radicals' aren't checked.", "On 16 measured polarisabilities (of hydrides, halides, three metallocenes and OsO4), ωB97M-V is off by a mean of 0.31 Å³ (3.6%), which passes the limit of 6% that was set beforehand, as do its trends. It had no case like this one, so this counts as unchecked."], "vertical_ionisation_energy_eV": {"ωB97M-V": 7.83, "PBE0-D3(BJ)": 7.64, "r²SCAN-D4": 7.5, "B2GP-PLYP-D3(BJ)": 7.7, "CCSD(T)": 7.79}, "Hartree–Fock_orbitals_[binding_eV,kinetic_eV,electrons]": [[7.5, 10.1, 2, "moved to the ionisation energy"], [9.1, 27.8, 2], [9.4, 26.5, 2], [13.4, 33.8, 4], [13.8, 32.1, 2], [14.7, 35.6, 2], [15.2, 33.7, 4], [15.7, 25.1, 2], [16.1, 28.4, 2], [17.1, 22.9, 2], [18.8, 30.7, 2], [19.9, 32.3, 2], [20.5, 35.3, 2], [23.2, 35.9, 2], [26.2, 40.5, 4], [28.8, 36.3, 2], [32.5, 37.0, 2], [305.9, 435.9, 14]], "BEB_cross_section_Å²": {"8 eV": 0.0688, "10 eV": 1.21, "12 eV": 2.68, "15 eV": 4.7, "20 eV": 8.68, "30 eV": 14.3, "50 eV": 18.6, "70 eV": 19.2, "100 eV": 18.3, "200 eV": 14.1, "500 eV": 8.14, "1000 eV": 4.9}, "its_peak": {"eV": 67, "Å²": 19.2}, "BEB_rate_coefficient_for_Maxwellian_electrons_m³_per_s": {"kT = 2 eV": {"value": 1.3e-15, "with_the_methods'_highest_and_lowest_ionisation_energies": [1.3e-15, 1.6e-15]}, "kT = 3 eV": {"value": 7.5e-15, "with_the_methods'_highest_and_lowest_ionisation_energies": [7.5e-15, 8.4e-15]}, "kT = 5 eV": {"value": 3.7e-14, "with_the_methods'_highest_and_lowest_ionisation_energies": [3.7e-14, 3.9e-14]}, "kT = 10 eV": {"value": 1.6e-13, "with_the_methods'_highest_and_lowest_ionisation_energies": [1.6e-13, 1.6e-13]}}, "on_G₀W₀'s_levels": {"G₀W₀_levels_[binding_eV,kinetic_eV,electrons,make-up]": [[7.9, 11.3, 2, "72% Al 3s"], [9.0, 29.5, 2, "85% C 2p"], [9.2, 28.2, 2, "90% C 2p"], [12.4, 34.8, 4, "68% C 2p, 29% H 1s"], [12.9, 32.4, 2, "71% C 2p, 26% H 1s"], [13.4, 36.4, 2, "77% C 2p, 20% H 1s"], [13.9, 34.5, 4, "73% C 2p, 24% H 1s"], [14.5, 29.1, 2, "72% C 2p, 21% H 1s"], [14.7, 25.9, 2, "72% C 2p"], [15.5, 22.8, 2, "74% C 2p"], [16.9, 32.4, 2, "63% C 2p, 21% H 1s"], [17.8, 31.6, 2, "54% C 2p, 25% H 1s"], [18.2, 36.0, 2, "52% C 2p, 24% C 2s"], [20.6, 36.7, 2, "38% C 2s, 31% C 2p"], [22.5, 41.3, 4, "54% C 2s, 29% C 2p"], [24.8, 37.0, 2, "59% C 2s"], [27.3, 37.4, 2, "63% C 2s, 24% C 2p"], [279.8, 435.4, 14, "99% C 1s", "DFT's"]], "BEB_cross_section_Å²": {"8 eV": 0.0561, "10 eV": 1.2, "12 eV": 2.64, "15 eV": 5.15, "20 eV": 9.87, "30 eV": 16.2, "50 eV": 20.8, "70 eV": 21.4, "100 eV": 20.3, "200 eV": 15.6, "500 eV": 8.91, "1000 eV": 5.35}, "its_peak": {"eV": 66, "Å²": 21.4}, "BEB_rate_coefficient_for_Maxwellian_electrons_m³_per_s": {"kT = 2 eV": 1.4e-15, "kT = 3 eV": 8e-15, "kT = 5 eV": 4e-14, "kT = 10 eV": 1.7e-13}, "agreement": "Its first level, at 7.86 eV, is within 1% of ωB97M-V's vertical ionisation energy. Its peak is 11% above that on Hartree–Fock's levels, and its rate at kT = 3 eV is 6% above theirs."}, "in_ωB97M-V": {"dipole_moment_D": 1.24, "mean_polarisability_Å³": 17.2}, "atoms_in_ωB97X-D3(BJ)_Å": "Al 0.000 0.000 0.000; C -0.292 0.703 2.187; C 0.799 1.440 1.651; C 2.229 1.431 2.132; C 2.678 0.108 2.752; C 0.289 2.224 0.580; C -1.107 1.984 0.467; C -1.466 1.041 1.460; H -0.240 -0.008 3.012; H 2.887 1.691 1.286; H 2.352 2.242 2.871; H 2.572 -0.723 2.035; H 3.734 0.158 3.060; H 2.085 -0.142 3.645; H 0.878 2.892 -0.049; H -1.776 2.426 -0.272; H -2.462 0.630 1.626", "run_times": ["ωB97X-D3(BJ) relaxations of a neutral species, with its vibrations, and its single points in four functionals and with spin–orbit coupling, and its ions at that structure, its Hartree–Fock orbitals and its dipole in small fields, in PySCF (17 atoms): 772 s on 8 vCPUs (AMD EPYC).", "ωB97X-D3(BJ) single points of a neutral and its cation, with the neutral's Hartree–Fock orbitals and G0W0 levels, in PySCF (17 atoms): 113 s on 8 vCPUs (AMD EPYC)."]}